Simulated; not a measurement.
{"formula": "Ba2ZnSb", "space_group": "Amm2", "property": "orbital make-up of the electronic states", "method": {"name": "r²SCAN+rVV10, with Löwdin's projections of the states", "program": "our DFT code", "known_error": "In our tests on 61 crystals, our DFT code and VASP agreed within 0.05 eV on a centre and 1 point on a share nine times in ten, but another choice of orbitals often changes a share by 10 to 60% of itself, and typically moves a centre by 0.1 eV, or by 0.3 for an early metal's d and 0.7 for a metal's p."}, "notes": ["Our DFT code projects the states on free atoms' orbitals, made orthogonal by Löwdin's method, and our own script averages over energy, so counts and shares are approximate.", "A shell's centre is the mean energy of the middle 80% of its filled states, over all its element's atoms, and its marks are the means around their 10% and 90% points. Its count includes its share of the bonds, so a formally empty shell has one too.", "In our tests against measurement (in arXiv:1505.05245 and arXiv:2007.11150), r²SCAN put the d states of Zn and Cd 1.6 to 3.2 eV too high.", "Energies are from the Fermi level, and states are counted down to −17 eV. A shell may have gaps between its marks, so its centre is a mean and needn't be a level. Weight in a distant band can pull a mark far out, and the centre too.", "Densities of states are of both spins, and are converged to about 5%, except beside narrow peaks and in dips. Those at the Fermi level are averaged over about 0.1 eV, so beside a steep edge they take in its tail.", "The rest of the states lies in shells that aren't named, such as most elements' outer s, or in no orbital, as between the atoms. Most metals' empty p shells aren't projected on, so their neighbours' counts and shares take in part of that weight.", "The empty d shell of Ba is projected on for the shares, and not for the counts.", "The d shell of Ba is wide enough to take in part of the neighbours' states, so its weight at the Fermi level can be too high.", "These states are calculated without spin–orbit coupling, which would split Ba 5p and Sb 5p.", "The remaining notes are on the crystal's structure and ground state.", "r²SCAN+rVV10 can give a metal moments that are too large, or that the real one lacks, and can choose the wrong order."], "caution": "The crystal's structure or ground state is in some doubt; see the notes after the results.", "values": {"filled_shells": {"Ba 5p": {"electrons_per_atom": 6.0, "centre_eV": -14.35, "lower_mark_eV": -14.6, "upper_mark_eV": -14.2}, "Zn 3d": {"electrons_per_atom": 10.0, "centre_eV": -7.32, "lower_mark_eV": -7.4, "upper_mark_eV": -7.3}, "Sb 5s": {"electrons_per_atom": 1.8, "centre_eV": -9.27, "lower_mark_eV": -9.7, "upper_mark_eV": -7.1}, "Sb 5p": {"electrons_per_atom": 4.9, "centre_eV": -2.28, "lower_mark_eV": -4.4, "upper_mark_eV": -1.2}}, "states_at_the_fermi_level_per_eV_per_atom": 0.46, "mean_states_per_eV_per_atom_in_ranges_from_the_fermi_level": {"−1.5 to 0 eV": 0.46, "−0.3 to 0 eV": 0.35, "0 to 0.3 eV": 0.66, "0 to 1.5 eV": 0.82}, "shares_at_the_fermi_level_percent": {"Ba 5d": 72, "Sb 5p": 4, "the rest": 24}, "states_at_the_fermi_level_per_eV_per_atom_of_its_element": {"Ba 5d": 0.66, "Zn 3d": 0.005, "Sb 5s": 0.009, "Sb 5p": 0.067}}, "structure": {"cell": {"a": 4.708, "b": 4.989, "c": 12.551}, "sites": [["Ba", "2a", 0, 0, 0], ["Ba", "2b", 0.5, 0, 0.2757], ["Zn", "2a", 0, 0, 0.7127], ["Sb", "2b", 0.5, 0, 0.5692]], "relaxed_in": "r²SCAN+rVV10", "starting_structure": "a calculated one from the Alexandria database"}, "ground_state": {"method": "r²SCAN+rVV10", "program": "our DFT code", "energy_above_hull_meV_per_atom": 135, "magnetic_order": "ferromagnetic", "kind_of_order_is_decided_in_this_method": false}, "notes_on_the_results": {"notes": ["Within 1.5 eV of the Fermi level the density of states, per eV and atom and averaged over about 0.1 eV, is highest (1.18) at −1.25 eV. It stays above half of that from −1.53 to −1.07 eV, which reaches beyond those 1.5 eV. Within 1.5 eV of the Fermi level it is lowest (0.099) at −0.85 eV.", "The remaining notes are on the crystal's structure and ground state.", "The magnetic order is undecided, since no order with opposed spins was tried."]}, "run_times": {"this_property": ["Our DFT code, r²SCAN+rVV10 single point with density of states, 2 runs (4 atoms, 8×8×8 k-mesh, 14×14×14 k-mesh for the density of states, spin-polarised): 53 to 55 s each on 16 vCPUs (AMD EPYC).", "Of these, the runs added for the analysis of the shells (methods run: r²SCAN+rVV10) used 15 vCPU-minutes.", "Of these, the runs added for the analysis of the Fermi level (methods run: r²SCAN+rVV10) used 14 vCPU-minutes.", "A calculation may also rest on runs that weren't added for it."]}}